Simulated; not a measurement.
{"formula": "C7H4BrN3O2", "space_group": "P2_1/c", "property": "electric field gradients and quadrupole couplings", "method": {"name": "r²SCAN+rVV10", "program": "dft", "known_error": "In our tests on 74 crystals, 83 quadrupole couplings of various elements lay typically 10% from the measured ones, and within 25% four times in five, though small ones can be far off."}, "notes": ["The gradients are for atoms at rest. Vzz is the tensor's principal value of largest size. A coupling is the size of eQVzz/h, for the isotope's tabulated quadrupole moment Q (Stone, IAEA, INDC(NDS)-0833, 2021). A site's number counts its element's sites in the structure's order.", "Our tests had no ²H, and no ¹⁴N in a molecule. Where water or a CH₃, NH₃ or NH₄ group turns, a measured coupling is an average, and can be far smaller."], "caution": "Some of these results are doubtful; see the notes after them.", "structure": {"cell": {"a": 4.148, "b": 14.779, "c": 13.169, "beta": 103.42}, "sites": [["C", "4e", 0.032, 0.1571, 0.1938], ["C", "4e", 0.0374, 0.5795, 0.2565], ["C", "4e", 0.0471, 0.7433, 0.2744], ["C", "4e", 0.1835, 0.5874, 0.1723], ["C", "4e", 0.1913, 0.7508, 0.1911], ["C", "4e", 0.2662, 0.5087, 0.123], ["C", "4e", 0.2657, 0.6738, 0.1358], ["H", "4e", 0.0079, 0.1975, 0.6842], ["H", "4e", 0.0192, 0.0137, 0.2164], ["H", "4e", 0.4663, 0.6267, 0.0161], ["H", "4e", 0.4736, 0.7421, 0.0324], ["O", "4e", 0.2484, 0.2194, 0.0652], ["O", "4e", 0.2751, 0.0735, 0.0845], ["N", "4e", 0.1943, 0.1489, 0.1091], ["N", "4e", 0.3424, 0.0543, 0.5818], ["N", "4e", 0.4091, 0.6809, 0.0561], ["Br", "4e", 0.2969, 0.634, 0.6458]], "relaxed_in": "r²SCAN+rVV10", "starting_structure": "a measured one from the Crystallography Open Database"}, "values": {"sites": {"C1": {"Vzz_1e21_V_per_m2": 2.63, "asymmetry": 0.62}, "C2": {"Vzz_1e21_V_per_m2": 3.51, "asymmetry": 0.24}, "C3": {"Vzz_1e21_V_per_m2": 3.21, "asymmetry": 0.29}, "C4": {"Vzz_1e21_V_per_m2": 1.32, "asymmetry": 0.63}, "C5": {"Vzz_1e21_V_per_m2": 2.81, "asymmetry": 0.67}, "C6": {"Vzz_1e21_V_per_m2": -3.62, "asymmetry": 0.04}, "C7": {"Vzz_1e21_V_per_m2": 2.76, "asymmetry": 0.48}, "H1": {"Vzz_1e21_V_per_m2": 2.81, "asymmetry": 0.04, "isotope": "2H", "quadrupole_coupling_size_MHz": 0.195, "highest_NQR_line_MHz": 0.148}, "H2": {"Vzz_1e21_V_per_m2": 2.81, "asymmetry": 0.05, "isotope": "2H", "quadrupole_coupling_size_MHz": 0.194, "highest_NQR_line_MHz": 0.148}, "H3": {"Vzz_1e21_V_per_m2": 3.22, "asymmetry": 0.17, "isotope": "2H", "quadrupole_coupling_size_MHz": 0.223, "highest_NQR_line_MHz": 0.176}, "H4": {"Vzz_1e21_V_per_m2": 3.38, "asymmetry": 0.16, "isotope": "2H", "quadrupole_coupling_size_MHz": 0.234, "highest_NQR_line_MHz": 0.185}, "O1": {"Vzz_1e21_V_per_m2": -21.1, "asymmetry": 0.83, "isotope": "17O", "quadrupole_coupling_size_MHz": 13.1, "highest_NQR_line_MHz": 3.55}, "O2": {"Vzz_1e21_V_per_m2": -21.9, "asymmetry": 0.73, "isotope": "17O", "quadrupole_coupling_size_MHz": 13.6, "highest_NQR_line_MHz": 3.75}, "N1": {"Vzz_1e21_V_per_m2": -2.0, "asymmetry": 0.53, "isotope": "14N", "quadrupole_coupling_size_MHz": 0.989, "highest_NQR_line_MHz": 0.872}, "N2": {"Vzz_1e21_V_per_m2": -7.56, "asymmetry": 0.3, "isotope": "14N", "quadrupole_coupling_size_MHz": 3.74, "highest_NQR_line_MHz": 3.08}, "N3": {"Vzz_1e21_V_per_m2": -6.21, "asymmetry": 0.45, "isotope": "14N", "quadrupole_coupling_size_MHz": 3.07, "highest_NQR_line_MHz": 2.65}, "Br": {"Vzz_1e21_V_per_m2": 77.9, "asymmetry": 0.07, "Vzz_axis": "towards a neighbouring C", "isotope": "79Br", "quadrupole_coupling_size_MHz": 581, "highest_NQR_line_MHz": 291}}}, "ground_state": {"method": "r²SCAN+rVV10", "program": "dft", "energy_above_hull_meV_per_atom": 450, "magnetic_order": "none"}, "notes_on_the_results": {"notes": ["Among the atoms of Br, Vzz lies along 2 different directions.", "By Löwdin's projections, Br's p orbital along the axis of Vzz holds 1.17 electrons, and the two across it 1.93 each on average. These counts move charge from anions to cations, so they compare only between sites with like neighbours, and to about 0.03 electron. In our tests such counts followed large changes of a gradient, but not always those of about 10%.", "Where the asymmetry is near 1, Vzz's sign and axis say little.", "The remaining notes are on the crystal's structure and ground state.", "In our tests on crystals of molecules, so narrow a gap in r²SCAN+rVV10 was typically 25 to 40% narrower than HSE06's, which may itself be too narrow."]}, "run_times": {"this_property": ["r²SCAN+rVV10 single point with electric field gradients (68 atoms, 56 k-points): 31 s on 16 vCPUs (Intel Xeon).", "r²SCAN+rVV10 single point (68 atoms, 56 k-points): 57 s on 16 vCPUs (Intel Xeon).", "Together these used 23 vCPU-minutes."]}}